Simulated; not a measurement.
{"material": "amorphous SiO₂/largely crystalline HfO₂ with an oxide layer of 75% Zr and 25% Al", "family": "dipole layers between amorphous silica and largely crystalline hafnia", "design": {"dopant": "Zr", "codopant": "Al", "share": 25}, "added_cations_1e14_per_cm2": {"Al": 1.81, "Zr": 5.44}, "method": "Learned potentials made this structure. NEP89 quenched the two films, and PET-MAD relaxed them, and then, with every mass set to 25 u, melted the middle of the stack at 5000 K, held it at 3200 K for 4.5 ps, cooled it to 1400 K in 9 ps and then to 100 K, and relaxed it. r²SCAN at 500 eV (PAW, Γ point, dipole correction) then relaxed it for up to 12 steps, towards 0.12 eV/Å. Atoms tagged 0 stayed where the potentials put them, and those tagged 2 moved as one body. The undoped stacks' and crystalline oxides' values were calculated beforehand in the DFT code, with the same PAW files. A threshold shift is the vacuum step of a blank, which is the same stack with a layer of HfO₂, less this stack's.", "check_against_measurements": "This method missed its check: for six elements, differences between mean shifts were 0.32 V off, where 0.25 was allowed and predicting no change gives 0.44. That supports a large change's direction, and not its size. The other quantities are unchecked. Measured with Al alone, in other stacks: +40 mV for each 10¹⁴/cm² (Suarez-Segovia et al., IEEE Electron Device Letters), and +0.12 V for 0.56 nm of its oxide (Zheng et al., IEEE Transactions on Electron Devices, 2022). No measured shift was compared for Zr.", "limits": "There is no silicon channel, gate metal or fixed charge, and the layer was put at the interface by hand. The potentials have no explicit long-range electrostatics. PET-MAD's energies favour large dipoles more than r²SCAN's do, so it probably exaggerates differences between layers. The slab's free faces can set its gap. The melt's height is fixed by an assumed volume for each oxide, which the added thickness mostly repeats.", "note": "This is one small glass. Its step scatters from glass to glass by 0.6 to 1.2 V, depending on the layer, so only the mean of many is a prediction. A state's shares are as the DFT code divides it among the atoms, and another division would give other shares.", "zero_of_the_shifts": "The blank only adds HfO₂ to HfO₂, which should shift nothing, yet its vacuum step lies 0.26 ± 0.05 V from that of the stack with no layer, for an unknown cause. So the zero of these shifts is unsure by about that much, and those from the blank were mostly more negative than the measured ones. This layer's mean shift is negative from the blank and positive from the stack with no layer, so the calculation doesn't show which way it moves a threshold.", "threshold_shift_of_all_cells_V": {"mean": -0.049, "standard_error": 0.066, "cells": 128, "mean_from_the_stack_with_no_layer": 0.216}, "r2SCAN": {"vacuum_step_hafnia_less_silica_eV": -1.819, "slab_gap_eV": 4.016, "highest_filled_state_shares": {"O": 0.96, "Si": 0.01, "Hf": 0.01, "Zr": 0.02, "Al": 0.0}, "lowest_empty_state_shares": {"O": 0.31, "Si": 0.0, "Hf": 0.14, "Zr": 0.55, "Al": 0.0}, "threshold_shift_V": 0.764, "largest_force_left_eV_per_angstrom": 0.067, "dopants": {"Al": {"effective_coordination_number": 4.29, "oxygen_bond_angstrom": 1.817, "share_of_its_oxygens_on_Si": 0.44, "share_of_its_oxygens_on_Hf": 0.56}, "Zr": {"effective_coordination_number": 5.12, "oxygen_bond_angstrom": 2.066, "share_of_its_oxygens_on_Si": 0.33, "share_of_its_oxygens_on_Hf": 0.56}}, "Si_O_Si_bridges": 43, "oxygens_on_one_Si": 10, "O_O_bonds": 0}, "structure_from_the_learned_potentials": {"cell_angstrom": [10.5, 10.5, 29.0], "elements": "O Si O O O Si Si Si Si O O Si O O Si O O Si O O O Si O O O O O Si Si Si O O O O O Si O Si O Si O O O Si Si O O O Si Si O O Si O Si O O O O O O Si O O Si O O O O O O Si Hf O O Hf O Hf O Hf O O Hf O Hf O O O O O Hf Hf Hf O O Hf O O O Hf O Hf O Hf O O O O Hf Hf Hf Hf O Hf O O O Hf O O O O O Hf O Hf O O O O Hf O O O O Hf O O O O O Hf O O O O Zr O O Zr O O O O O Zr O O O Zr Al O O Zr Zr O Al", "tags": "00010110100001111010110111100011010001011100000110011110100001100101011122221121112222111111222122112222111122111222211221212211111221112122221111111111111111111111111", "positions_angstrom": [[9.705, 2.914, 5.282], [5.353, 4.503, 6.692], [2.316, 9.972, 5.806], [6.396, 3.435, 10.497], [0.91, 6.389, 7.622], [7.793, 5.522, 13.022], [5.61, 0.02, 11.622], [0.956, 6.766, 6.023], [3.138, 8.491, 14.009], [6.154, 0.969, 7.888], [7.594, 1.298, 5.72], [10.492, 2.656, 8.432], [0.578, 3.699, 7.336], [7.851, 8.307, 10.397], [3.795, 2.078, 11.286], [1.761, 7.321, 10.109], [2.089, 9.92, 10.192], [9.18, 1.547, 6.058], [4.241, 1.805, 9.718], [6.654, 5.392, 6.313], [2.347, 2.816, 11.214], [1.862, 8.588, 11.145], [1.204, 1.643, 8.81], [0.467, 8.937, 11.943], [8.344, 5.256, 14.501], [4.118, 0.616, 11.996], [8.561, 4.556, 11.927], [7.882, 5.614, 7.319], [3.874, 9.891, 6.343], [2.011, 6.292, 8.808], [0.573, 4.813, 11.546], [6.524, 6.107, 10.06], [5.508, 2.968, 6.176], [3.226, 4.505, 14.932], [10.183, 0.298, 5.709], [0.75, 9.684, 6.272], [4.953, 0.424, 5.64], [7.894, 6.907, 9.607], [9.308, 1.839, 7.657], [2.052, 4.42, 11.033], [10.081, 0.098, 10.202], [9.525, 4.354, 20.108], [0.666, 5.363, 5.2], [6.073, 1.426, 6.322], [3.725, 6.947, 6.505], [9.153, 5.271, 6.474], [5.13, 4.514, 8.314], [2.126, 4.816, 9.446], [9.676, 4.701, 10.745], [10.303, 4.247, 6.015], [4.221, 5.457, 6.048], [9.881, 3.438, 9.732], [0.932, 0.088, 9.252], [8.552, 9.675, 12.447], [6.324, 4.584, 9.435], [3.804, 10.355, 7.907], [10.019, 1.05, 12.728], [2.442, 7.147, 5.569], [4.506, 8.368, 6.268], [0.769, 9.697, 7.905], [0.193, 8.203, 5.806], [7.53, 8.487, 11.975], [7.836, 7.122, 12.755], [7.91, 7.113, 7.969], [4.909, 0.551, 8.857], [2.936, 8.457, 12.362], [7.689, 4.542, 8.54], [3.101, 5.304, 11.863], [3.37, 6.848, 8.102], [0.878, 9.052, 18.257], [9.272, 6.108, 10.017], [9.987, 10.228, 11.791], [0.874, 6.391, 23.362], [0.866, 2.388, 21.794], [0.874, 4.914, 21.978], [4.372, 1.137, 23.374], [9.638, 1.244, 19.548], [2.434, 7.701, 18.81], [2.624, 5.24, 23.794], [0.878, 0.135, 19.567], [1.672, 8.801, 14.731], [5.708, 5.164, 15.621], [6.122, 3.8, 22.268], [6.124, 10.488, 23.8], [0.871, 1.133, 23.373], [7.87, 10.167, 21.979], [2.534, 9.359, 20.193], [2.627, 1.078, 19.129], [5.093, 0.433, 17.682], [2.532, 3.643, 20.177], [7.275, 3.932, 15.544], [4.408, 10.39, 19.599], [7.873, 6.389, 23.364], [4.369, 7.637, 21.786], [0.872, 10.169, 21.972], [9.542, 2.193, 17.533], [2.621, 2.43, 23.748], [7.868, 2.39, 21.788], [7.906, 6.471, 18.939], [9.497, 7.789, 18.69], [6.125, 7.68, 23.742], [7.872, 1.138, 23.372], [4.373, 10.165, 21.985], [2.622, 3.798, 22.272], [7.844, 9.076, 18.472], [3.089, 1.692, 16.076], [6.176, 1.154, 19.887], [9.418, 10.292, 15.256], [6.122, 9.052, 22.27], [9.621, 9.054, 22.258], [6.127, 7.756, 18.521], [2.516, 2.578, 17.714], [6.359, 8.208, 16.629], [4.373, 6.384, 23.369], [2.616, 7.682, 23.739], [9.615, 2.434, 23.75], [7.868, 7.64, 21.779], [0.962, 4.783, 19.606], [0.596, 3.408, 18.084], [9.623, 5.245, 23.792], [4.372, 4.913, 21.979], [6.13, 9.183, 20.165], [9.623, 7.685, 23.729], [4.211, 4.723, 19.558], [4.369, 2.386, 21.789], [2.621, 9.051, 22.264], [5.945, 2.44, 16.21], [0.503, 6.521, 18.749], [9.668, 9.238, 20.155], [2.72, 6.123, 19.976], [6.229, 2.329, 18.211], [9.624, 10.49, 23.79], [6.123, 5.238, 23.792], [9.49, 8.253, 16.714], [4.402, 2.96, 18.499], [7.909, 0.113, 19.813], [2.618, 10.488, 23.793], [5.041, 6.06, 18.275], [7.872, 4.917, 21.976], [0.875, 7.639, 21.775], [6.119, 2.431, 23.743], [9.62, 3.802, 22.273], [8.935, 2.427, 15.654], [7.87, 3.688, 17.876], [4.061, 9.688, 14.626], [4.276, 8.634, 18.618], [4.78, 0.708, 15.71], [0.595, 0.854, 17.324], [4.594, 3.06, 12.37], [7.774, 9.589, 16.421], [6.061, 9.096, 12.296], [5.566, 10.15, 10.032], [6.262, 4.129, 19.971], [2.84, 4.65, 17.774], [3.815, 7.013, 14.342], [4.255, 5.128, 13.414], [7.851, 0.91, 17.751], [6.811, 0.153, 14.997], [2.679, 7.327, 16.926], [8.349, 1.132, 13.909], [6.383, 3.042, 12.194], [7.237, 2.851, 13.792], [6.255, 4.978, 12.819], [3.856, 5.792, 16.338], [0.539, 9.516, 16.148], [6.692, 1.173, 12.09], [7.897, 4.753, 19.468]]}, "structure_after_r2SCAN": {"cell_angstrom": [10.5, 10.5, 29.0], "elements": "O Si O O O Si Si Si Si O O Si O O Si O O Si O O O Si O O O O O Si Si Si O O O O O Si O Si O Si O O O Si Si O O O Si Si O O Si O Si O O O O O O Si O O Si O O O O O O Si Hf O O Hf O Hf O Hf O O Hf O Hf O O O O O Hf Hf Hf O O Hf O O O Hf O Hf O Hf O O O O Hf Hf Hf Hf O Hf O O O Hf O O O O O Hf O Hf O O O O Hf O O O O Hf O O O O O Hf O O O O Zr O O Zr O O O O O Zr O O O Zr Al O O Zr Zr O Al", "tags": "00010110100001111010110111100011010001011100000110011110100001100101011122221121112222111111222122112222111122111222211221212211111221112122221111111111111111111111111", "positions_angstrom": [[9.705, 2.914, 5.282], [5.353, 4.503, 6.692], [2.316, 9.972, 5.806], [6.458, 3.331, 10.428], [0.91, 6.389, 7.622], [7.799, 5.383, 13.048], [5.572, -0.126, 11.564], [0.956, 6.766, 6.023], [3.099, 8.136, 13.857], [6.154, 0.969, 7.888], [7.594, 1.298, 5.72], [10.492, 2.656, 8.432], [0.578, 3.699, 7.336], [7.861, 8.223, 10.396], [3.768, 1.965, 11.276], [1.686, 7.289, 10.063], [2.072, 9.904, 10.185], [9.18, 1.547, 6.058], [4.244, 1.773, 9.722], [6.654, 5.392, 6.313], [2.349, 2.75, 11.197], [1.836, 8.538, 11.08], [1.204, 1.643, 8.81], [0.448, 8.856, 11.893], [8.196, 5.061, 14.572], [4.089, 0.49, 11.967], [8.694, 4.506, 11.993], [7.882, 5.614, 7.319], [3.874, 9.891, 6.343], [2.011, 6.292, 8.808], [0.675, 4.807, 11.52], [6.538, 6.046, 10.08], [5.508, 2.968, 6.176], [3.038, 4.11, 14.526], [10.183, 0.298, 5.709], [0.75, 9.684, 6.272], [4.953, 0.424, 5.64], [7.91, 6.834, 9.597], [9.308, 1.839, 7.657], [2.115, 4.36, 10.94], [10.053, 0.053, 10.168], [9.352, 3.643, 19.866], [0.666, 5.363, 5.2], [6.073, 1.426, 6.322], [3.725, 6.947, 6.505], [9.153, 5.271, 6.474], [5.13, 4.514, 8.314], [2.114, 4.776, 9.362], [9.749, 4.678, 10.771], [10.303, 4.247, 6.015], [4.221, 5.457, 6.048], [9.904, 3.416, 9.75], [0.921, 0.086, 9.242], [8.532, 9.528, 12.41], [6.329, 4.538, 9.43], [3.804, 10.355, 7.907], [9.971, 0.909, 12.711], [2.442, 7.147, 5.569], [4.506, 8.368, 6.268], [0.769, 9.697, 7.905], [0.193, 8.203, 5.806], [7.497, 8.342, 11.959], [7.803, 7.001, 12.796], [7.91, 7.113, 7.969], [4.909, 0.551, 8.857], [2.937, 8.276, 12.227], [7.689, 4.542, 8.54], [3.277, 5.214, 11.627], [3.37, 6.848, 8.102], [0.709, 8.405, 17.971], [9.293, 6.06, 10.031], [9.952, 10.122, 11.736], [0.706, 5.491, 23.058], [0.698, 1.489, 21.49], [0.706, 4.014, 21.674], [4.204, 0.237, 23.07], [9.501, 0.471, 19.326], [2.238, 6.998, 18.506], [2.455, 4.34, 23.49], [0.742, -0.609, 19.394], [1.627, 8.403, 14.556], [5.496, 4.665, 15.336], [5.953, 2.9, 21.964], [5.956, 9.589, 23.496], [0.702, 0.234, 23.07], [7.702, 9.268, 21.676], [2.377, 8.556, 19.921], [2.498, 0.303, 18.94], [4.986, -0.174, 17.394], [2.33, 2.909, 19.875], [7.173, 3.586, 15.478], [4.274, 9.67, 19.289], [7.704, 5.49, 23.061], [4.2, 6.738, 21.482], [0.704, 9.269, 21.668], [9.413, 1.547, 17.319], [2.452, 1.531, 23.444], [7.699, 1.49, 21.484], [7.732, 5.8, 18.626], [9.312, 7.117, 18.292], [5.956, 6.78, 23.438], [7.703, 0.239, 23.068], [4.205, 9.265, 21.681], [2.454, 2.899, 21.968], [7.672, 8.438, 18.152], [2.956, 1.228, 15.878], [6.012, 0.388, 19.643], [9.299, 9.934, 15.166], [5.954, 8.152, 21.966], [9.453, 8.155, 21.954], [5.954, 7.079, 18.144], [2.307, 1.869, 17.578], [6.252, 7.581, 16.284], [4.204, 5.485, 23.065], [2.448, 6.783, 23.435], [9.446, 1.535, 23.446], [7.7, 6.74, 21.475], [0.774, 4.135, 19.384], [0.416, 2.786, 17.879], [9.455, 4.345, 23.488], [4.203, 4.014, 21.675], [5.958, 8.375, 19.858], [9.454, 6.786, 23.425], [4.039, 4.024, 19.291], [4.2, 1.486, 21.485], [2.452, 8.151, 21.96], [5.849, 2.03, 16.067], [0.308, 5.847, 18.469], [9.493, 8.428, 19.865], [2.539, 5.411, 19.676], [6.104, 1.715, 18.04], [9.455, 9.591, 23.486], [5.954, 4.339, 23.489], [9.333, 7.699, 16.361], [4.231, 2.229, 18.338], [7.756, -0.615, 19.567], [2.449, 9.588, 23.489], [4.881, 5.368, 18.032], [7.703, 4.018, 21.673], [0.706, 6.74, 21.472], [5.951, 1.531, 23.439], [9.452, 2.902, 21.969], [8.838, 2.046, 15.504], [7.756, 3.091, 17.694], [4.034, 9.302, 14.464], [4.094, 7.968, 18.233], [4.681, 0.345, 15.478], [0.55, 0.295, 17.142], [4.637, 2.904, 12.309], [7.599, 9.038, 16.131], [6.02, 8.947, 12.227], [5.522, 10.056, 9.975], [6.119, 3.387, 19.694], [2.703, 3.924, 17.509], [3.766, 6.68, 14.17], [4.312, 4.9, 13.25], [7.704, 0.324, 17.547], [6.723, -0.229, 14.801], [2.406, 6.619, 16.633], [8.267, 0.862, 13.825], [6.416, 2.889, 12.101], [7.216, 2.639, 13.698], [6.318, 4.797, 12.69], [3.59, 5.112, 16.096], [0.398, 9.005, 15.922], [6.677, 1.007, 12.002], [7.746, 4.111, 19.25]]}, "run_times": ["melt and quench of 2 cells with the learned potential PET-MAD, 64 runs (167 atoms): 2,811 to 7,148 s each on 4 vCPUs (AMD EPYC, Intel Xeon).", "r²SCAN relaxation, 128 runs (167 atoms): 130 to 963 s each on 16 vCPUs (AMD EPYC, Intel Xeon).", "HSE06 single point, 4 runs (167 atoms): 444 to 1,041 s each on 16 vCPUs (AMD EPYC, Intel Xeon)."]}